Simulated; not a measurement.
{"formula": "NdPdBi", "space_group": "F-43m", "property": "refractive index and optical absorption", "method": {"name": "r²SCAN+rVV10 by independent particles, moved to HSE06's gap, without excitons, local fields, phonons or spin–orbit coupling", "program": "our DFT code"}, "notes": ["The remaining notes are on the crystal's structure and ground state.", "Nd is calculated as trivalent, with its 4f electrons held in the core, so their moment and levels are left out. Its PAW file is pslibrary's, regenerated with an added f projector that was set by agreement with VASP.", "Without spin–orbit coupling, the gap in r²SCAN+rVV10 of a compound of Pb, Bi or Po can be far wider than the real one, as it is in PbTe and Bi₂Te₃."], "caution": "Some of these results are doubtful; see the notes after them.", "values": {"refractive_index_at_long_wavelengths": 4.33, "electronic_permittivity": 18.7, "refractive_index_at_589_nm": 4.22, "abbe_number": null, "onset_of_direct_absorption_at_1_per_μm_eV": 0.79, "onset_above_band_gap_eV": 0.45, "onset_of_direct_absorption_at_10_per_μm_eV": 1.33, "direct_absorption_at_589_nm_per_μm": 50, "efficiency_of_an_ideal_solar_cell_0.5_μm_thick_by_direct_absorption_percent": 5.4}, "structure": {"cell": {"a": 6.785}, "sites": [["Nd", "4a", 0, 0, 0], ["Pd", "4c", 0.25, 0.25, 0.25], ["Bi", "4b", 0.5, 0.5, 0.5]], "relaxed_in": "r²SCAN+rVV10", "starting_structure": "a calculated one from the Materials Project"}, "ground_state": {"method": "r²SCAN+rVV10", "program": "our DFT code", "energy_above_hull_meV_per_atom": 0, "magnetic_order_without_4f_moments": "none"}, "notes_on_the_results": {"notes": ["Every transition is moved up by 0.18 eV, which makes the least direct gap 0.77 eV, as in HSE06. The band gap in HSE06 is 0.34 eV, and without phonons nothing is absorbed between the two.", "The transition across r²SCAN+rVV10's least direct gap, at Γ, is allowed: its Kane energy 2|p|²/m is 6.89 eV, as a mean over polarisations. That is summed over the 3 transitions within about 0.03 eV of the lowest.", "Up to 8 eV, the mean ε₂, smoothed, has peaks of 21 at 1.9 eV, 16 at 3.9 eV, 9.2 at 6.2 eV and 4.2 at 7.7 eV.", "Light of 589 nm lies above the direct gap, so the index there is the real part of a complex one, which we haven't tested and which can change fast with the wavelength. The index doesn't rise from 656 nm to 486, where it is 4.72 and 3.57, so it has no Abbe number.", "Sunlight (AM1.5G) offers 68.0 mA/cm² above the band gap of 0.34 eV, of which a film 500 nm thick on a mirror, with no reflection at its front, absorbs 55.1 by direct transitions. With only the radiative loss of a perfect absorber with that gap, a film's efficiency would be 5.4%.", "With Bi, spin–orbit coupling could lower the edge by as much as 1.2 eV. The 4f electrons of Nd are held in the core, so every transition from or to them is missing, and the real crystal can absorb light below these onsets.", "Spin–orbit coupling, which is left out, may take much of so narrow a gap or invert it, which would make this spectrum's edge false.", "The onsets share the error of HSE06's gap. We have no test on a narrow gap among heavy atoms with 4f electrons in the core, and in our tests on 56 compounds of Tl, Pb or Bi, HSE06 without spin–orbit coupling missed the measured gap by 0.5 eV on average, and was usually too wide.", "The remaining notes are on the crystal's structure and ground state.", "Learned potentials relaxed some other structures of this formula and put them higher, and DFT didn't calculate them, so one may still be lower.", "A further run in VASP shows that spin–orbit coupling may open, close or invert a gap in the ground state."], "on_the_method": {"known_error": "We have no test with 4f electrons held in the core, and in our tests on 54 other crystals with direct gaps over 1.2 eV, it missed the refractive index measured below the gap by 3% on average."}}, "run_times": {"this_property": ["Our DFT code, HSE06 single point (3 atoms, 6×6×6 k-mesh): 15 s on 16 vCPUs (AMD EPYC).", "Our DFT code, HSE06 single point with band energies (3 atoms, 6×6×6 k-mesh, bands at 2 k-points): 22 s on 16 vCPUs (AMD EPYC).", "Our DFT code, r²SCAN+rVV10 single point with independent-particle optics, 2 runs (3 atoms, 432 k-points): 9 s (1 k-point for the optics, 16 empty bands) and 24 s (25 empty bands) on 4 vCPUs (Intel Xeon).", "Together these used 12 vCPU-minutes."]}}